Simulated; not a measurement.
{"formula": "KZn4As2P", "space_group": "P4/mmm", "property": "effective masses", "method": {"name": "r²SCAN without spin–orbit coupling or phonons, as the bare bands' conductivity masses, averaged over each edge's carriers at 300 K", "program": "The DFT code and BoltzTraP2 26.3.1"}, "notes": ["A carrier's mass is the harmonic mean over directions.", "The distance to the next band is the least at one k-point, among the states within 0.1 eV of the edge.", "Spin–orbit coupling splits a degenerate valence top, and can make the holes' density-of-states mass lighter.", "Values are capped at 50 mₑ. A heavier mass is only rough, and the interpolation's noise can make it far too light."], "caution": "Some of these results are doubtful; see the notes after them.", "structure": {"cell": {"a": 4.086, "c": 10.085}, "sites": [["K", "1a", 0, 0, 0], ["Zn", "4i", 0, 0.5, 0.3449], ["As", "2h", 0.5, 0.5, 0.2059], ["P", "1b", 0, 0, 0.5]], "relaxed_in": "r²SCAN", "starting_structure": "a calculated one, made by putting other elements into a structure from the Materials Project or the Crystallography Open Database and relaxing it with the learned potential PET-OMat"}, "values": {"electron_mass_mₑ": 0.25, "electron_masses_by_direction_mₑ": {"in the ab plane": 0.17, "along c": "over 50"}, "electron_density_of_states_mass_mₑ": 0.67, "effective_density_of_conduction_states_at_300_K_per_cm3": 1.4e+19, "conduction_bottom_at": "Γ", "distance_to_the_next_conduction_band_eV": 1.16, "hole_mass_mₑ": 0.56, "hole_masses_by_direction_mₑ": {"in the ab plane": 0.38, "along c": 20}, "hole_density_of_states_mass_mₑ": 3.5, "effective_density_of_valence_states_at_300_K_per_cm3": 1.7e+20, "valence_top_at": "Z", "distance_to_the_next_valence_band_eV": 0.0}, "ground_state": {"method": "r²SCAN", "program": "dft", "energy_above_hull_meV_per_atom": 10, "magnetic_order": "none"}, "notes_on_the_results": {"notes": ["Electrons, whose edge lies at Γ: 0.17 mₑ in the ab plane and 90 along c, with a harmonic mean of 0.25. Their density-of-states mass, with all bands and valleys, is 0.67 mₑ. At the edge's own wavevector, the next band lies 1.17 eV higher. Among the states within 0.1 eV of the edge, that vertical distance falls to about 1.16 eV.", "The valence band comes within 0.02 eV of its top at Γ too.", "Two bands meet at the valence top, to within 5 meV.", "The gap of these bands, 0.23 eV, is well under HSE06's with spin–orbit coupling, 0.60, so a light band's mass is probably too light.", "The remaining notes are on the crystal's structure and ground state.", "In r²SCAN, a gap as narrow as this crystal's is often half the real one, or less."], "on_the_method": {"known_error": "These bands' gap is far from HSE06's, which our tests don't cover, and a light band's mass can then be off by a factor of two or more."}}, "run_times": {"this_property": ["r²SCAN single point with band energies, 3 runs (8 atoms, 128 k-points): from 7 s (bands at 1 k-point) to 14 s (bands at 107 k-points) on 4 vCPUs, summing to 32 s.", "r²SCAN single point with band energies, 4 runs (8 atoms, 128 k-points): from 7 s (bands at 248 k-points) to 19 s (bands at 320 k-points) on 16 vCPUs, summing to 43 s.", "BoltzTraP2, band interpolation and Boltzmann transport (8 atoms, 4 bands, 617 irreducible k-points): 15 s on 4 vCPUs (Intel Xeon).", "Together these used 15 vCPU-minutes."]}}